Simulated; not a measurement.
{"series": "Core levels after adsorption of compounds of Al on bare NiAl(110)", "what_changes": "the ligands", "about": "These values are gathered from the members' own records, and the series may have further members that aren't given here. A pair of members is compared in the methods that have both. The methods disagree on it if two put it in opposite orders, each by more than any stated margin, and it's otherwise too close to tell if one is within that margin. Signs are counted likewise. A percentage is null where the mean size is within the margin. Agreement between methods doesn't show that they're right.", "quantities": [{"quantity": "Al 2p3/2 binding energy from the Fermi level, in eV", "methods_and_checks": ["Plane-wave PAW DFT in VASP 6.6.1, as the difference of total energies with and without a core hole, corrected on a surface for the hole's periodic images. Each functional takes the same structure, which r²SCAN+rVV10 in our DFT code relaxed, mostly from a learned potential's proposal. Each element's binding energies are tied to one measured line, so the functionals' agreement on their size shows little, and it's their changes between members that test them. The runs have a frozen core, and on our test molecules r²SCAN's 2p shifts of Al, Si, P and S were on average 6 to 7% larger than all-electron PySCF's, by up to 0.6 eV, and some metals' were off by as large a share or more. A small shift whose initial- and final-state parts nearly cancel can be off by a larger one. A member with unlike atoms of an element gives the sort that its note names. Unless the quantity names an element, that atom can be of another element from one member to the next, as the one that binds comes first. Outside metals each face has its own zero, its vacuum level, so a change of binding energy between faces includes that of their potentials, and spectra wouldn't show it as it stands. Members can differ in their site and coverage, and their own records have the known errors."], "members": [{"member": "AlCl3", "note": "2p3/2 of Al in AlCl3, bonded to 3 Cl, and to Ni of the surface; its sort is unchecked against measurements", "r²SCAN": 73.94, "RPBE": 73.88, "PBEsol": 73.82}, {"member": "AlMeCl2", "note": "2p3/2 of Al in AlMeCl2, bonded to C and 2 Cl, and to Ni of the surface; its sort is unchecked against measurements", "r²SCAN": 73.31, "RPBE": 73.31, "PBEsol": 73.25}, {"member": "AlHMe2", "note": "2p3/2 of Al in AlHMe2, bonded to H and 2 C, and to 2 Ni of the surface; its own record has a doubt; its sort is unchecked against measurements", "r²SCAN": 72.26, "RPBE": 72.31, "PBEsol": 72.28}, {"member": "AlMe2Cl", "note": "2p3/2 of Al in AlMe2Cl, bonded to 2 C and Cl, and to Ni of the surface; its sort is unchecked against measurements", "r²SCAN": 72.49, "RPBE": 72.54, "PBEsol": 72.49}, {"member": "AlMe3", "note": "2p3/2 of Al in AlMe3, bonded to 3 C, and to 2 Ni and Al of the surface; its sort is unchecked against measurements", "r²SCAN": 72.35, "RPBE": 72.41, "PBEsol": 72.37}, {"member": "AlH3(NMe3)", "note": "2p3/2 of Al in AlH3(NMe3), bonded to 3 H and N, and to 2 Ni of the surface; its sort is unchecked against measurements", "r²SCAN": 73.24, "RPBE": 73.26, "PBEsol": 73.17}, {"member": "AlMe2(OiPr)", "note": "2p3/2 of Al in AlMe2(OiPr), bonded to O and 2 C, and to Ni of the surface; its sort is unchecked against measurements", "r²SCAN": 72.43, "RPBE": 72.49, "PBEsol": 72.43}, {"member": "AlEt3", "note": "2p3/2 of Al in AlEt3, bonded to 3 C, and to 2 Ni and Al of the surface; its sort is unchecked against measurements", "r²SCAN": 72.28, "RPBE": 72.36, "PBEsol": 72.31}, {"member": "Al(NMe2)3", "note": "2p3/2 of Al in Al(NMe2)3, bonded to 3 N, and to Ni of the surface; its sort is unchecked against measurements", "r²SCAN": 72.92, "RPBE": 72.96, "PBEsol": 72.86}], "agreement": {"margin": 0.1, "all methods": {"on_each_member's_sign": {"agree": 9, "disagree": 0}, "on_each_pair's_order": {"agree": 30, "disagree": 0, "too_close_to_tell": 6}}, "RPBE against r²SCAN": {"on_each_member's_sign": {"agree": 9, "disagree": 0}, "on_each_pair's_order": {"agree": 30, "disagree": 0, "too_close_to_tell": 6}, "mean_difference": 0.0333, "mean_absolute_difference_as_percent_of_the_mean_size": 0.1, "mean_absolute_difference_in_changes_between_members_as_percent_of_their_mean_size": 6.9}, "PBEsol against r²SCAN": {"on_each_member's_sign": {"agree": 9, "disagree": 0}, "on_each_pair's_order": {"agree": 30, "disagree": 0, "too_close_to_tell": 6}, "mean_difference": -0.0267, "mean_absolute_difference_as_percent_of_the_mean_size": 0.1, "mean_absolute_difference_in_changes_between_members_as_percent_of_their_mean_size": 9.0}}}, {"quantity": "shift of the named atom's line from the free molecule's, in eV", "methods_and_checks": ["Plane-wave PAW DFT in VASP 6.6.1, as the difference of total energies with and without a core hole, corrected on a surface for the hole's periodic images. Each functional takes the same structure, which r²SCAN+rVV10 in our DFT code relaxed, mostly from a learned potential's proposal. Each element's binding energies are tied to one measured line, so the functionals' agreement on their size shows little, and it's their changes between members that test them. The runs have a frozen core, and on our test molecules r²SCAN's 2p shifts of Al, Si, P and S were on average 6 to 7% larger than all-electron PySCF's, by up to 0.6 eV, and some metals' were off by as large a share or more. A small shift whose initial- and final-state parts nearly cancel can be off by a larger one. A member with unlike atoms of an element gives the sort that its note names. Unless the quantity names an element, that atom can be of another element from one member to the next, as the one that binds comes first. Outside metals each face has its own zero, its vacuum level, so a change of binding energy between faces includes that of their potentials, and spectra wouldn't show it as it stands. Members can differ in their site and coverage, and their own records have the known errors."], "members": [{"member": "AlCl3", "note": "2p3/2 of Al in AlCl3, bonded to 3 Cl, and to Ni of the surface; counted from free AlCl3's Al bonded to 3 Cl; its sort is unchecked against measurements", "r²SCAN": -3.87, "RPBE": -3.89, "PBEsol": -3.78}, {"member": "AlMeCl2", "note": "2p3/2 of Al in AlMeCl2, bonded to C and 2 Cl, and to Ni of the surface; counted from free AlMeCl2's Al bonded to C and 2 Cl; its sort is unchecked against measurements", "r²SCAN": -3.41, "RPBE": -3.44, "PBEsol": -3.32}, {"member": "AlHMe2", "note": "2p3/2 of Al in AlHMe2, bonded to H and 2 C, and to 2 Ni of the surface; counted from free AlHMe2's Al bonded to H and 2 C; its own record has a doubt; its sort is unchecked against measurements", "r²SCAN": -2.72, "RPBE": -2.83, "PBEsol": -2.68}, {"member": "AlMe2Cl", "note": "2p3/2 of Al in AlMe2Cl, bonded to 2 C and Cl, and to Ni of the surface; counted from free AlMe2Cl's Al bonded to 2 C and Cl; its sort is unchecked against measurements", "r²SCAN": -3.14, "RPBE": -3.18, "PBEsol": -3.07}, {"member": "AlMe3", "note": "2p3/2 of Al in AlMe3, bonded to 3 C, and to 2 Ni and Al of the surface; counted from free AlMe3's Al bonded to 3 C; its sort is unchecked against measurements", "r²SCAN": -2.17, "RPBE": -2.25, "PBEsol": -2.14}, {"member": "AlH3(NMe3)", "note": "2p3/2 of Al in AlH3(NMe3), bonded to 3 H and N, and to 2 Ni of the surface; counted from free AlH3(NMe3)'s Al bonded to 3 H and N; its sort is unchecked against measurements", "r²SCAN": -0.41, "RPBE": -0.57, "PBEsol": -0.44}, {"member": "AlMe2(OiPr)", "note": "2p3/2 of Al in AlMe2(OiPr), bonded to O and 2 C, and to Ni of the surface; counted from free AlMe2(OiPr)'s Al bonded to O and 2 C; its sort is unchecked against measurements", "r²SCAN": -2.18, "RPBE": -2.24, "PBEsol": -2.13}, {"member": "AlEt3", "note": "2p3/2 of Al in AlEt3, bonded to 3 C, and to 2 Ni and Al of the surface; counted from free AlEt3's Al bonded to 3 C; its sort is unchecked against measurements", "r²SCAN": -1.79, "RPBE": -1.87, "PBEsol": -1.75}, {"member": "Al(NMe2)3", "note": "2p3/2 of Al in Al(NMe2)3, bonded to 3 N, and to Ni of the surface; counted from free Al(NMe2)3's Al bonded to 3 N; its sort is unchecked against measurements", "r²SCAN": -0.93, "RPBE": -1.02, "PBEsol": -0.89}], "agreement": {"margin": 0.1, "all methods": {"on_each_member's_sign": {"agree": 9, "disagree": 0}, "on_each_pair's_order": {"agree": 35, "disagree": 0, "too_close_to_tell": 1}}, "RPBE against r²SCAN": {"on_each_member's_sign": {"agree": 9, "disagree": 0}, "on_each_pair's_order": {"agree": 35, "disagree": 0, "too_close_to_tell": 1}, "mean_difference": -0.0744, "mean_absolute_difference_as_percent_of_the_mean_size": 3.2, "mean_absolute_difference_in_changes_between_members_as_percent_of_their_mean_size": 3.8}, "PBEsol against r²SCAN": {"on_each_member's_sign": {"agree": 9, "disagree": 0}, "on_each_pair's_order": {"agree": 35, "disagree": 0, "too_close_to_tell": 1}, "mean_difference": 0.0467, "mean_absolute_difference_as_percent_of_the_mean_size": 2.3, "mean_absolute_difference_in_changes_between_members_as_percent_of_their_mean_size": 3.0}}}, {"quantity": "Cl 2p3/2 binding energy from the Fermi level, in eV", "methods_and_checks": ["Plane-wave PAW DFT in VASP 6.6.1, as the difference of total energies with and without a core hole, corrected on a surface for the hole's periodic images. Each functional takes the same structure, which r²SCAN+rVV10 in our DFT code relaxed, mostly from a learned potential's proposal. Each element's binding energies are tied to one measured line, so the functionals' agreement on their size shows little, and it's their changes between members that test them. The runs have a frozen core, and on our test molecules r²SCAN's 2p shifts of Al, Si, P and S were on average 6 to 7% larger than all-electron PySCF's, by up to 0.6 eV, and some metals' were off by as large a share or more. A small shift whose initial- and final-state parts nearly cancel can be off by a larger one. A member with unlike atoms of an element gives the sort that its note names. Unless the quantity names an element, that atom can be of another element from one member to the next, as the one that binds comes first. Outside metals each face has its own zero, its vacuum level, so a change of binding energy between faces includes that of their potentials, and spectra wouldn't show it as it stands. Members can differ in their site and coverage, and their own records have the known errors."], "members": [{"member": "AlCl3", "note": "2p3/2 of Cl in AlCl3, bonded to Al, and to Al of the surface; its sort is unchecked against measurements", "r²SCAN": 198.91, "RPBE": 198.92, "PBEsol": 198.94}, {"member": "AlMeCl2", "note": "2p3/2 of Cl in AlMeCl2, bonded to Al, and to Al of the surface; its sort is unchecked against measurements", "r²SCAN": 198.87, "RPBE": 198.89, "PBEsol": 198.91}, {"member": "AlMe2Cl", "note": "2p3/2 of Cl in AlMe2Cl, bonded to Al, and to Al of the surface; its sort is unchecked against measurements", "r²SCAN": 198.65, "RPBE": 198.69, "PBEsol": 198.69}], "agreement": {"margin": 0.1, "all methods": {"on_each_member's_sign": {"agree": 3, "disagree": 0}, "on_each_pair's_order": {"agree": 2, "disagree": 0, "too_close_to_tell": 1}}, "RPBE against r²SCAN": {"on_each_member's_sign": {"agree": 3, "disagree": 0}, "on_each_pair's_order": {"agree": 2, "disagree": 0, "too_close_to_tell": 1}, "mean_difference": 0.0233, "mean_absolute_difference_as_percent_of_the_mean_size": 0.0, "mean_absolute_difference_in_changes_between_members_as_percent_of_their_mean_size": 11.5}, "PBEsol against r²SCAN": {"on_each_member's_sign": {"agree": 3, "disagree": 0}, "on_each_pair's_order": {"agree": 2, "disagree": 0, "too_close_to_tell": 1}, "mean_difference": 0.0367, "mean_absolute_difference_as_percent_of_the_mean_size": 0.0, "mean_absolute_difference_in_changes_between_members_as_percent_of_their_mean_size": 3.8}}}, {"quantity": "shift from the substrate's own line, of a surface atom that the species has changed, in eV", "methods_and_checks": ["Plane-wave PAW DFT in VASP 6.6.1, as the difference of total energies with and without a core hole, corrected on a surface for the hole's periodic images. Each functional takes the same structure, which r²SCAN+rVV10 in our DFT code relaxed, mostly from a learned potential's proposal. Each element's binding energies are tied to one measured line, so the functionals' agreement on their size shows little, and it's their changes between members that test them. The runs have a frozen core, and on our test molecules r²SCAN's 2p shifts of Al, Si, P and S were on average 6 to 7% larger than all-electron PySCF's, by up to 0.6 eV, and some metals' were off by as large a share or more. A small shift whose initial- and final-state parts nearly cancel can be off by a larger one. A member with unlike atoms of an element gives the sort that its note names. Unless the quantity names an element, that atom can be of another element from one member to the next, as the one that binds comes first. Outside metals each face has its own zero, its vacuum level, so a change of binding energy between faces includes that of their potentials, and spectra wouldn't show it as it stands. Members can differ in their site and coverage, and their own records have the known errors."], "members": [{"member": "AlCl3", "note": "2p3/2 of surface Ni bonded to 6 Al and 4 Ni, and to Al of the species; its sort is unchecked against measurements", "r²SCAN": 0.37, "RPBE": 0.32, "PBEsol": 0.3}, {"member": "AlMeCl2", "note": "2p3/2 of surface Ni bonded to 6 Al and 4 Ni, and to Al of the species; its sort is unchecked against measurements", "r²SCAN": 0.32, "RPBE": 0.27, "PBEsol": 0.25}, {"member": "AlHMe2", "note": "2p3/2 of surface Ni bonded to H, 6 Al and 4 Ni, and to Al of the species; its own record has a doubt; its sort is unchecked against measurements", "r²SCAN": 0.4, "RPBE": 0.35, "PBEsol": 0.34}, {"member": "AlMe2Cl", "note": "2p3/2 of surface Ni bonded to 6 Al and 4 Ni, and to Al of the species; its sort is unchecked against measurements", "r²SCAN": 0.12, "RPBE": 0.09, "PBEsol": 0.06}, {"member": "AlMe3", "note": "2p3/2 of surface Al bonded to 6 Ni and 2 Al, and to C and Al of the species; its sort is unchecked against measurements", "r²SCAN": 0.27, "RPBE": 0.26, "PBEsol": 0.27}, {"member": "AlH3(NMe3)", "note": "2p3/2 of surface Ni bonded to H, 6 Al and 4 Ni, and to Al of the species; its sort is unchecked against measurements", "r²SCAN": 0.37, "RPBE": 0.33, "PBEsol": 0.32}, {"member": "AlMe2(OiPr)", "note": "2p3/2 of surface Ni bonded to 6 Al and 4 Ni, and to Al of the species; its sort is unchecked against measurements", "r²SCAN": 0.03, "RPBE": 0.01, "PBEsol": -0.01}, {"member": "AlEt3", "note": "2p3/2 of surface Al bonded to 6 Ni and 2 Al, and to C and Al of the species; its sort is unchecked against measurements", "r²SCAN": 0.19, "RPBE": 0.2, "PBEsol": 0.2}, {"member": "Al(NMe2)3", "note": "2p3/2 of surface Ni bonded to 6 Al and 4 Ni, and to Al of the species; its sort is unchecked against measurements", "r²SCAN": 0.24, "RPBE": 0.2, "PBEsol": 0.17}], "agreement": {"margin": 0.1, "all methods": {"on_each_member's_sign": {"agree": 7, "disagree": 0, "too_close_to_tell": 2}, "on_each_pair's_order": {"agree": 18, "disagree": 0, "too_close_to_tell": 18}}, "RPBE against r²SCAN": {"on_each_member's_sign": {"agree": 7, "disagree": 0, "too_close_to_tell": 2}, "on_each_pair's_order": {"agree": 19, "disagree": 0, "too_close_to_tell": 17}, "mean_difference": -0.0311, "mean_absolute_difference_as_percent_of_the_mean_size": 13.0, "mean_absolute_difference_in_changes_between_members_as_percent_of_their_mean_size": 16.1}, "PBEsol against r²SCAN": {"on_each_member's_sign": {"agree": 7, "disagree": 0, "too_close_to_tell": 2}, "on_each_pair's_order": {"agree": 18, "disagree": 0, "too_close_to_tell": 18}, "mean_difference": -0.0456, "mean_absolute_difference_as_percent_of_the_mean_size": 18.6, "mean_absolute_difference_in_changes_between_members_as_percent_of_their_mean_size": 22.5}}}, {"quantity": "C 1s binding energy from the Fermi level, in eV", "methods_and_checks": ["Plane-wave PAW DFT in VASP 6.6.1, as the difference of total energies with and without a core hole, corrected on a surface for the hole's periodic images. Each functional takes the same structure, which r²SCAN+rVV10 in our DFT code relaxed, mostly from a learned potential's proposal. Each element's binding energies are tied to one measured line, so the functionals' agreement on their size shows little, and it's their changes between members that test them. The runs have a frozen core, and on our test molecules r²SCAN's 2p shifts of Al, Si, P and S were on average 6 to 7% larger than all-electron PySCF's, by up to 0.6 eV, and some metals' were off by as large a share or more. A small shift whose initial- and final-state parts nearly cancel can be off by a larger one. A member with unlike atoms of an element gives the sort that its note names. Unless the quantity names an element, that atom can be of another element from one member to the next, as the one that binds comes first. Outside metals each face has its own zero, its vacuum level, so a change of binding energy between faces includes that of their potentials, and spectra wouldn't show it as it stands. Members can differ in their site and coverage, and their own records have the known errors."], "members": [{"member": "AlMeCl2", "note": "1s of C in AlMeCl2, bonded to 3 H and Al; its sort is unchecked against measurements", "r²SCAN": 283.06, "RPBE": 283.16, "PBEsol": 283.19}, {"member": "AlHMe2", "note": "1s of C in AlHMe2, bonded to 3 H and Al; its own record has a doubt; its sort is unchecked against measurements", "r²SCAN": 282.92, "RPBE": 283.02, "PBEsol": 283.06}, {"member": "AlMe2Cl", "note": "1s of C in AlMe2Cl, bonded to 3 H and Al; its sort is unchecked against measurements", "r²SCAN": 282.81, "RPBE": 282.93, "PBEsol": 282.93}, {"member": "AlMe3", "note": "1s of C in AlMe3, bonded to 3 H and Al, and to Al of the surface; its sort is unchecked against measurements", "r²SCAN": 283.36, "RPBE": 283.44, "PBEsol": 283.49}, {"member": "AlH3(NMe3)", "note": "1s of C in AlH3(NMe3), bonded to 3 H and N; its own record has a doubt; its sort is unchecked against measurements. With a hole in every cell the work function is under 2 eV, so the species probably draws too many electrons.", "r²SCAN": 287.24, "RPBE": 287.12, "PBEsol": 287.08}, {"member": "AlMe2(OiPr)", "note": "1s of C in AlMe2(OiPr), bonded to H, O and 2 C; its sort is unchecked against measurements", "r²SCAN": 286.1, "RPBE": 286.08, "PBEsol": 286.12}, {"member": "AlEt3", "note": "1s of C in AlEt3, bonded to 2 H, C and Al, and to Al of the surface; its sort is unchecked against measurements", "r²SCAN": 283.5, "RPBE": 283.58, "PBEsol": 283.67}, {"member": "Al(NMe2)3", "note": "1s of C in Al(NMe2)3, bonded to 3 H and N; the mean of 1 at 285.04 and 5 at 285.38 in r²SCAN; its own record has a doubt; its sort is unchecked against measurements. With a hole in every cell the work function is under 2 eV, so the species probably draws too many electrons.", "r²SCAN": 285.32, "RPBE": 285.33, "PBEsol": 285.3}], "agreement": {"margin": 0.1, "all methods": {"on_each_member's_sign": {"agree": 8, "disagree": 0}, "on_each_pair's_order": {"agree": 27, "disagree": 0, "too_close_to_tell": 1}}, "RPBE against r²SCAN": {"on_each_member's_sign": {"agree": 8, "disagree": 0}, "on_each_pair's_order": {"agree": 27, "disagree": 0, "too_close_to_tell": 1}, "mean_difference": 0.0437, "mean_absolute_difference_as_percent_of_the_mean_size": 0.0, "mean_absolute_difference_in_changes_between_members_as_percent_of_their_mean_size": 4.7}, "PBEsol against r²SCAN": {"on_each_member's_sign": {"agree": 8, "disagree": 0}, "on_each_pair's_order": {"agree": 28, "disagree": 0}, "mean_difference": 0.0662, "mean_absolute_difference_as_percent_of_the_mean_size": 0.0, "mean_absolute_difference_in_changes_between_members_as_percent_of_their_mean_size": 6.4}}}, {"quantity": "N 1s binding energy from the Fermi level, in eV", "methods_and_checks": ["Plane-wave PAW DFT in VASP 6.6.1, as the difference of total energies with and without a core hole, corrected on a surface for the hole's periodic images. Each functional takes the same structure, which r²SCAN+rVV10 in our DFT code relaxed, mostly from a learned potential's proposal. Each element's binding energies are tied to one measured line, so the functionals' agreement on their size shows little, and it's their changes between members that test them. The runs have a frozen core, and on our test molecules r²SCAN's 2p shifts of Al, Si, P and S were on average 6 to 7% larger than all-electron PySCF's, by up to 0.6 eV, and some metals' were off by as large a share or more. A small shift whose initial- and final-state parts nearly cancel can be off by a larger one. A member with unlike atoms of an element gives the sort that its note names. Unless the quantity names an element, that atom can be of another element from one member to the next, as the one that binds comes first. Outside metals each face has its own zero, its vacuum level, so a change of binding energy between faces includes that of their potentials, and spectra wouldn't show it as it stands. Members can differ in their site and coverage, and their own records have the known errors."], "members": [{"member": "AlH3(NMe3)", "note": "1s of N in AlH3(NMe3), bonded to 3 C and Al; its own record has a doubt; its sort is unchecked against measurements. With a hole in every cell the work function is under 2 eV, so the species probably draws too many electrons.", "r²SCAN": 401.49, "RPBE": 401.52, "PBEsol": 401.56}, {"member": "Al(NMe2)3", "note": "1s of N in Al(NMe2)3, bonded to 2 C and Al, and to Al of the surface; its sort is unchecked against measurements", "r²SCAN": 398.49, "RPBE": 398.52, "PBEsol": 398.66}], "agreement": {"margin": 0.1, "all methods": {"on_each_member's_sign": {"agree": 2, "disagree": 0}, "on_each_pair's_order": {"agree": 1, "disagree": 0}}, "RPBE against r²SCAN": {"on_each_member's_sign": {"agree": 2, "disagree": 0}, "on_each_pair's_order": {"agree": 1, "disagree": 0}, "mean_difference": 0.03, "mean_absolute_difference_as_percent_of_the_mean_size": 0.0, "mean_absolute_difference_in_changes_between_members_as_percent_of_their_mean_size": 0.0}, "PBEsol against r²SCAN": {"on_each_member's_sign": {"agree": 2, "disagree": 0}, "on_each_pair's_order": {"agree": 1, "disagree": 0}, "mean_difference": 0.12, "mean_absolute_difference_as_percent_of_the_mean_size": 0.0, "mean_absolute_difference_in_changes_between_members_as_percent_of_their_mean_size": 3.3}}}]}